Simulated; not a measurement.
{"material": "amorphous SiO₂/largely crystalline HfO₂ with an oxide layer of 75% Dy and 25% Sm", "family": "dipole layers between amorphous silica and largely crystalline hafnia", "design": {"dopant": "Dy", "codopant": "Sm", "share": 25}, "added_cations_1e14_per_cm2": {"Dy": 5.44, "Sm": 1.81}, "method": "Learned potentials made this structure. NEP89 quenched the two films, and PET-MAD relaxed them, and then, with every mass set to 25 u, melted the middle of the stack at 5000 K, held it at 3200 K for 4.5 ps, cooled it to 1400 K in 9 ps and then to 100 K, and relaxed it. r²SCAN in our DFT code at 500 eV (PAW, Γ point, dipole correction) then relaxed it for up to 12 steps, towards 0.12 eV/Å. Atoms tagged 0 stayed where the potentials put them, and those tagged 2 moved as one body. The undoped stacks' and crystalline oxides' values were calculated beforehand in our DFT code, with the same PAW files. A threshold shift is the vacuum step of a blank, which is the same stack with a layer of HfO₂, less this stack's. The learned potential is poor for open 4f shells, so it melted Y in place of Dy, and only the DFT relaxation tells the two apart. There Dy is trivalent, with its 4f electrons held in the core, so their levels are left out of the gap. The learned potential is poor for open 4f shells, so it melted Y in place of Sm, and only the DFT relaxation tells the two apart. There Sm is trivalent, with its 4f electrons held in the core, so their levels are left out of the gap.", "check_against_measurements": "This method missed its check: for six elements, differences between mean shifts were 0.32 V off, where 0.25 was allowed and predicting no change gives 0.44. That supports a large change's direction, and not its size. The other quantities are unchecked. Measured with Dy alone, in other stacks: about −0.25 V from a 1 nm cap, of which an unknown share reached the interface (Van Elshocht et al., Journal of Vacuum Science and Technology B 27, 209, 2009). No measured shift was compared for Sm.", "limits": "There is no silicon channel, gate metal or fixed charge, and the layer was put at the interface by hand. The potentials have no explicit long-range electrostatics. PET-MAD's energies favour large dipoles more than r²SCAN's do, so it probably exaggerates differences between layers. The slab's free faces can set its gap. The melt's height is fixed by an assumed volume for each oxide, which the added thickness mostly repeats.", "note": "This is one small glass. Its step scatters from glass to glass by 0.6 to 1.2 V, depending on the layer, so only the mean of many is a prediction. A state's shares are as our DFT code divides it among the atoms, and another division would give other shares.", "caution": "Some of these results are doubtful; see the notes after them.", "zero_of_the_shifts": "The blank only adds HfO₂ to HfO₂, which should shift nothing, yet its vacuum step lies 0.26 ± 0.05 V from that of the stack with no layer, for an unknown cause. So the zero of these shifts is unsure by about that much, and those from the blank were mostly more negative than the measured ones.", "threshold_shift_of_all_cells_V": {"mean": -0.396, "standard_error": 0.062, "cells": 128, "mean_from_the_stack_with_no_layer": -0.131}, "r2SCAN": {"vacuum_step_hafnia_less_silica_eV": -1.958, "slab_gap_eV": 3.913, "highest_filled_state_shares": {"O": 0.94, "Si": 0.03, "Hf": 0.0, "Dy": 0.02, "Sm": 0.0}, "lowest_empty_state_shares": {"O": 0.39, "Si": 0.0, "Hf": 0.61, "Dy": 0.0, "Sm": 0.0}, "threshold_shift_V": 0.983, "largest_force_left_eV_per_angstrom": 1.221, "dopants": {"Dy": {"effective_coordination_number": 5.34, "oxygen_bond_angstrom": 2.258, "share_of_its_oxygens_on_Si": 0.31, "share_of_its_oxygens_on_Hf": 0.66}, "Sm": {"effective_coordination_number": 5.24, "oxygen_bond_angstrom": 2.292, "share_of_its_oxygens_on_Si": 0.5, "share_of_its_oxygens_on_Hf": 0.5}}, "Si_O_Si_bridges": 45, "oxygens_on_one_Si": 7, "O_O_bonds": 0}, "structure_from_the_learned_potentials": {"cell_angstrom": [10.5, 10.5, 29.0], "elements": "O O O O O O Si O Si Si Si O O O O O Si Si Si O O O O O O Si Si Si O O O Si O O O O Si O O O O Si O O O O Si Si O O Si Si O O Si O O O O O Si Si Si Si O O O Si O O O Si O O Hf O O Hf O Hf O O O Hf O Hf O O O O Hf O Hf Hf Hf Hf O O O O O O Hf O O O Hf O Hf O O O O Hf O O Hf Hf O O O Hf O O Hf O Hf O O O Hf Hf O O O Hf Hf O O O O Hf O O Dy O Dy O O Sm Sm O O O Dy Dy Dy O O O O O O Dy", "tags": "10111001101101000101001001100010000101111001000010001111001111100101010121112212222122111221211121121122211112112222121221122112211122122111222111111111111111111111", "positions_angstrom": [[8.068, 2.679, 9.621], [5.072, 6.774, 6.336], [5.805, 5.724, 9.566], [8.006, 4.4, 11.526], [1.066, 8.307, 11.918], [7.881, 7.636, 5.999], [1.552, 8.604, 6.342], [5.584, 8.175, 10.563], [4.213, 5.422, 9.659], [4.148, 9.952, 6.174], [8.486, 0.005, 11.602], [3.92, 4.163, 10.668], [2.979, 3.093, 6.244], [4.472, 2.503, 12.835], [3.766, 5.393, 8.066], [9.77, 1.144, 8.431], [4.413, 2.364, 6.475], [4.186, 7.831, 11.325], [8.202, 1.289, 8.835], [3.757, 4.838, 13.47], [1.189, 4.68, 7.825], [5.832, 3.13, 6.167], [2.088, 0.317, 12.172], [2.469, 7.542, 7.206], [9.342, 5.638, 5.278], [0.597, 6.837, 11.441], [3.706, 0.075, 11.598], [9.357, 4.074, 5.725], [6.7, 7.83, 8.191], [0.802, 9.751, 7.205], [0.833, 6.664, 9.845], [0.252, 5.694, 8.686], [4.373, 0.968, 5.627], [9.897, 6.681, 7.686], [2.63, 5.498, 5.743], [7.835, 7.055, 10.516], [3.447, 0.871, 8.628], [10.37, 3.293, 11.017], [0.782, 9.879, 9.804], [7.872, 1.146, 12.52], [9.651, 6.737, 12.142], [7.42, 2.819, 6.447], [1.883, 1.278, 8.445], [1.266, 5.518, 12.104], [0.444, 3.66, 5.637], [4.423, 2.023, 8.063], [1.805, 4.212, 6.369], [0.62, 0.262, 8.444], [3.288, 9.128, 10.971], [3.784, 10.035, 7.767], [9.432, 7.019, 6.146], [6.34, 7.835, 6.613], [4.811, 10.477, 12.713], [9.535, 4.896, 9.36], [6.491, 7.196, 9.664], [7.376, 9.686, 15.068], [8.34, 2.939, 5.039], [7.462, 1.465, 7.38], [4.323, 7.549, 12.87], [3.834, 0.919, 10.215], [3.665, 3.748, 12.24], [8.17, 7.396, 12.067], [0.691, 4.012, 12.215], [3.541, 6.37, 6.791], [8.438, 3.956, 7.123], [8.032, 0.128, 10.001], [2.795, 9.296, 5.469], [8.922, 3.824, 10.375], [5.598, 9.187, 6.049], [8.143, 9.017, 12.148], [0.24, 7.899, 5.602], [0.984, 9.826, 11.392], [7.679, 3.132, 21.943], [3.411, 3.117, 18.132], [2.244, 6.461, 19.783], [0.558, 3.933, 17.075], [7.678, 10.133, 21.944], [3.84, 1.378, 22.44], [8.131, 1.783, 15.778], [1.175, 6.627, 23.535], [7.722, 1.38, 23.9], [10.207, 6.629, 22.141], [10.206, 3.129, 22.143], [7.737, 2.933, 19.795], [2.47, 4.878, 23.911], [1.175, 3.127, 23.536], [0.96, 4.678, 19.842], [2.262, 7.523, 15.605], [8.969, 8.406, 20.346], [7.722, 4.88, 23.898], [6.429, 3.127, 23.53], [8.586, 10.271, 17.971], [9.092, 4.878, 22.428], [2.292, 3.128, 19.879], [4.646, 4.904, 18.229], [7.927, 10.123, 19.777], [0.029, 1.378, 23.956], [8.663, 4.886, 20.218], [8.609, 6.489, 18.05], [5.283, 1.377, 23.961], [6.135, 3.472, 18.534], [5.443, 1.891, 16.487], [1.175, 10.127, 23.536], [0.028, 4.879, 23.957], [2.429, 6.631, 21.954], [5.904, 6.206, 19.048], [7.162, 3.334, 16.465], [6.51, 3.217, 14.459], [8.876, 10.44, 16.087], [10.205, 10.127, 22.145], [8.67, 3.357, 18.084], [3.632, 1.533, 20.28], [4.953, 10.128, 22.148], [6.429, 6.627, 23.529], [2.47, 1.381, 23.912], [5.282, 8.377, 23.961], [0.89, 8.034, 16.844], [9.092, 1.378, 22.428], [2.365, 2.208, 15.332], [2.427, 3.132, 21.953], [7.68, 6.632, 21.943], [7.662, 6.873, 19.738], [4.116, 10.287, 18.232], [2.47, 8.38, 23.91], [3.842, 8.377, 22.438], [3.573, 4.848, 20.228], [9.955, 4.988, 18.414], [5.282, 4.878, 23.961], [7.721, 8.379, 23.898], [8.953, 1.415, 20.342], [4.905, 1.572, 18.404], [1.18, 2.125, 16.926], [0.028, 8.376, 23.958], [4.953, 3.128, 22.148], [3.251, 8.237, 20.152], [6.429, 10.126, 23.53], [9.093, 8.378, 22.428], [2.076, 3.145, 12.331], [3.358, 6.463, 18.127], [1.255, 1.701, 18.927], [4.954, 6.627, 22.146], [3.84, 4.877, 22.44], [2.427, 10.134, 21.954], [6.585, 8.654, 19.415], [0.954, 1.604, 13.72], [1.382, 9.628, 17.769], [4.058, 6.725, 14.78], [5.577, 7.621, 16.212], [4.932, 4.838, 16.279], [4.291, 3.216, 14.969], [8.117, 4.424, 13.6], [6.518, 1.188, 19.556], [0.14, 0.94, 15.656], [3.497, 6.648, 10.434], [7.646, 7.34, 15.631], [6.369, 0.897, 13.969], [2.34, 10.228, 19.591], [10.143, 0.123, 11.969], [0.722, 6.773, 18.442], [7.501, 6.73, 13.403], [7.985, 5.046, 15.754], [10.353, 3.597, 13.554], [9.668, 8.447, 15.926], [4.848, 8.19, 18.19]]}, "structure_after_r2SCAN": {"cell_angstrom": [10.5, 10.5, 29.0], "elements": "O O O O O O Si O Si Si Si O O O O O Si Si Si O O O O O O Si Si Si O O O Si O O O O Si O O O O Si O O O O Si Si O O Si Si O O Si O O O O O Si Si Si Si O O O Si O O O Si O O Hf O O Hf O Hf O O O Hf O Hf O O O O Hf O Hf Hf Hf Hf O O O O O O Hf O O O Hf O Hf O O O O Hf O O Hf Hf O O O Hf O O Hf O Hf O O O Hf Hf O O O Hf Hf O O O O Hf O O Dy O Dy O O Sm Sm O O O Dy Dy Dy O O O O O O Dy", "tags": "10111001101101000101001001100010000101111001000010001111001111100101010121112212222122111221211121121122211112112222121221122112211122122111222111111111111111111111", "positions_angstrom": [[7.965, 2.678, 9.583], [5.072, 6.774, 6.336], [5.694, 5.804, 9.67], [7.773, 4.53, 11.34], [1.142, 8.196, 11.948], [7.881, 7.636, 5.999], [1.552, 8.604, 6.342], [5.407, 8.327, 10.453], [4.104, 5.501, 9.642], [4.148, 9.952, 6.174], [8.572, -0.099, 11.576], [3.649, 4.124, 10.408], [2.979, 3.093, 6.244], [4.15, 2.191, 12.254], [3.766, 5.393, 8.066], [9.77, 1.144, 8.431], [4.413, 2.364, 6.475], [4.047, 7.96, 11.273], [8.202, 1.289, 8.835], [3.644, 4.519, 13.171], [1.189, 4.68, 7.825], [5.832, 3.13, 6.167], [1.992, 0.383, 12.237], [2.469, 7.542, 7.206], [9.342, 5.638, 5.278], [0.526, 6.81, 11.442], [3.67, 0.428, 11.735], [9.357, 4.074, 5.725], [6.7, 7.83, 8.191], [0.802, 9.751, 7.205], [0.792, 6.664, 9.851], [0.252, 5.694, 8.686], [4.373, 0.968, 5.627], [9.897, 6.681, 7.686], [2.63, 5.498, 5.743], [7.7, 7.172, 10.534], [3.447, 0.871, 8.628], [10.097, 3.198, 11.09], [0.873, 9.823, 9.75], [8.213, 1.105, 12.611], [9.564, 6.798, 12.108], [7.42, 2.819, 6.447], [1.883, 1.278, 8.445], [1.119, 5.444, 12.091], [0.444, 3.66, 5.637], [4.423, 2.023, 8.063], [1.805, 4.212, 6.369], [0.62, 0.262, 8.444], [3.12, 9.311, 11.074], [3.784, 10.035, 7.767], [9.432, 7.019, 6.146], [6.34, 7.835, 6.613], [4.771, 10.417, 12.739], [9.558, 4.865, 9.36], [6.366, 7.287, 9.673], [7.051, 9.362, 15.128], [8.34, 2.939, 5.039], [7.462, 1.465, 7.38], [4.232, 7.52, 12.776], [3.836, 0.912, 10.176], [3.374, 3.57, 11.892], [8.06, 7.386, 12.094], [0.495, 3.976, 12.209], [3.541, 6.37, 6.791], [8.438, 3.956, 7.123], [8.034, 0.128, 10.024], [2.795, 9.296, 5.469], [8.772, 3.859, 10.316], [5.598, 9.187, 6.049], [7.985, 9.026, 12.242], [0.24, 7.899, 5.602], [1.26, 9.682, 11.318], [6.982, 2.915, 21.641], [2.82, 2.943, 17.828], [1.617, 6.228, 19.482], [-0.067, 3.894, 16.717], [6.982, 9.916, 21.642], [3.144, 1.161, 22.139], [7.691, 1.4, 15.804], [0.478, 6.41, 23.234], [7.026, 1.163, 23.599], [9.51, 6.412, 21.84], [9.51, 2.912, 21.842], [7.132, 2.733, 19.526], [1.773, 4.661, 23.61], [0.479, 2.91, 23.234], [0.313, 4.419, 19.527], [1.795, 7.021, 15.116], [8.289, 8.155, 20.088], [7.026, 4.663, 23.597], [5.733, 2.91, 23.228], [8.486, 9.976, 17.929], [8.396, 4.661, 22.126], [1.661, 2.913, 19.563], [4.043, 4.701, 17.876], [7.36, 9.9, 19.486], [-0.668, 1.161, 23.654], [7.999, 4.704, 19.925], [7.956, 6.332, 17.77], [4.586, 1.16, 23.66], [5.54, 3.295, 18.292], [4.958, 1.601, 16.288], [0.479, 9.91, 23.234], [-0.668, 4.662, 23.656], [1.732, 6.414, 21.653], [5.193, 6.031, 18.818], [6.66, 3.023, 16.267], [6.251, 2.815, 14.23], [8.641, 10.084, 16.04], [9.508, 9.91, 21.843], [8.132, 3.1, 17.866], [2.989, 1.324, 19.981], [4.257, 9.911, 21.847], [5.733, 6.41, 23.228], [1.773, 1.164, 23.611], [4.586, 8.16, 23.659], [0.552, 7.55, 16.487], [8.396, 1.161, 22.127], [1.821, 2.055, 15.028], [1.731, 2.915, 21.651], [6.983, 6.415, 21.641], [6.979, 6.671, 19.446], [3.564, 10.094, 18.004], [1.774, 8.163, 23.608], [3.145, 8.16, 22.137], [2.922, 4.618, 19.914], [9.306, 4.81, 18.112], [4.586, 4.66, 23.659], [7.025, 8.162, 23.596], [8.329, 1.212, 20.076], [4.308, 1.373, 18.151], [0.606, 2.096, 16.548], [-0.668, 8.159, 23.656], [4.257, 2.911, 21.847], [2.635, 8.0, 19.862], [5.733, 9.91, 23.229], [8.396, 8.161, 22.126], [1.825, 3.032, 12.183], [2.69, 6.227, 17.778], [0.711, 1.474, 18.487], [4.257, 6.41, 21.845], [3.144, 4.66, 22.138], [1.731, 9.917, 21.652], [6.043, 8.478, 18.898], [0.324, 1.414, 13.366], [1.131, 9.118, 17.379], [3.692, 6.39, 14.473], [5.046, 7.268, 16.001], [4.426, 4.48, 15.954], [3.872, 2.74, 14.611], [7.869, 4.216, 13.482], [5.964, 0.962, 19.203], [-0.322, 0.752, 15.382], [3.382, 6.739, 10.392], [7.197, 7.106, 15.583], [6.486, 0.564, 13.9], [1.733, 9.991, 19.227], [10.201, -0.163, 11.836], [0.087, 6.521, 18.188], [7.357, 6.612, 13.348], [7.489, 4.761, 15.666], [10.156, 3.612, 13.551], [9.317, 8.109, 15.715], [4.199, 7.982, 17.856]]}, "notes_on_the_results": {"known_limit": "Where our DFT code holds a lanthanide's 4f shell in the core, it uses pslibrary's PAW files with an added f projector. That projector was set by agreement with VASP, so a repeat in VASP isn't wholly independent. "}, "run_times": ["melt and quench of 2 cells with the learned potential PET-MAD, 64 runs (164 atoms): 2,102 to 5,793 s each on 4 vCPUs (AMD EPYC, Intel Xeon).", "r²SCAN relaxation in our DFT code, 128 runs (164 atoms): 162 to 1,256 s each on 16 vCPUs (AMD EPYC, Intel Xeon).", "HSE06 single point in our DFT code, 4 runs (164 atoms): 432 to 1,277 s each on 16 vCPUs (AMD EPYC, Intel Xeon)."]}